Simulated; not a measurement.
{"property": "capture of carriers at a defect's level", "host": "α-quartz SiO₂", "formula": "SiO2", "space_group": "P3_221", "defect": "Al on a site of Si next to an interstitial H", "symbol": "Al_Si–H_i", "level": "(0/-1)", "series": ["Capture at the levels of Al_Si–H_i in α-quartz SiO₂", "Capture at the (0/-1) level of Al_Si in α-quartz SiO₂, alone and with a neighbouring defect", "Capture at the (0/-1) level of H_i in α-quartz SiO₂, alone and with a neighbouring defect"], "method": "Every value is calculated by DFT, and not measured, in our plane-wave PAW DFT code. Each is under its method's name: the screened hybrid HSE06; DD-r²SCAN, which is r²SCAN with a share of 1/ε∞ = 0.417 of unscreened exact exchange; the middle-range hybrid HISS; or plain r²SCAN, whose gap is too narrow. The cell has 144 sites, on r²SCAN's lattice, with one mean-value k-point and smooth cutoffs centred on 510 eV (HSE06 and HISS) and 540 eV (DD-r²SCAN and r²SCAN). Each charge's start came from a search of many sites, shapes and spins in r²SCAN and HSE06, on an earlier build. HSE06 relaxed those starts. To find two states that a downhill path joins, one charge's structure is then given the other charge and relaxed. Each method relaxed both states at those spins, and followed each along the line through the minima, with closed shells kept unpolarised. Lower electronic states were searched for at both minima's structures, and not at the other points. The points take a looser SCF tolerance than the default, which moved a test's energy by under 0.2 meV. Where the carrier leaves its orbital on the defect, the difference of the two curves is extended as a straight line. Levels have Kumagai and Oba's correction (Phys. Rev. B 89, 195205), and count from that method's own band edges. The ions beyond the cell are added, as a second vibration that a point charge displaces, to the relaxation energies, Huang–Rhys factors, light, barriers and cross-sections. Cross-sections follow Alkauskas, Yan and Van de Walle (Phys. Rev. B 90, 075202), on each method's anharmonic curves. All take HSE06's electron–phonon coupling with the bands within 26 meV of the edge, uncorrected for the cell's charge, and a point charge's Sommerfeld factor at HSE06's harmonic mean mass. That analysis is by our own code. There is no spin–orbit coupling, dispersion term, vibrational entropy or narrowing of the gap by vibrations.", "lab_check": {"result": "This kind missed most of the marks that were set before it was compared with measurements. Only its levels passed. The figures are HSE06's, mostly for Si, Ge and GaN, and no gate oxide or silicon nitride was checked.", "levels": "Passed in HSE06 and DD-r²SCAN, and missed in the other two. 55 of 57 were found, and missed by 0.13 eV on average (10% of the gap), and by up to 0.67. DD-r²SCAN's missed by 0.13, HISS's by 0.18 and r²SCAN's by 0.28. Differences within a host missed by 0.14 eV, which is 90% of their mean size, though those over 0.2 eV had the right sign in 93% of pairs. The only three in oxides (Ga₂O₃ and ZnO) were all about 0.4 eV too shallow (34 to 71% of their depth). HSE06's gaps of GaN and AlN are 8% too narrow, and the other hybrids' 5 to 16% too wide. Oxides' gaps may be further off.", "relaxation_energies": "Missed. 20 were too large by 0.17 eV on average (53% of the measured mean), as an offset and not a factor, and the other hybrids' were larger still. In GaN about 0.07 eV of that comes from how the measured ones are defined. Changes within a host were good to 28%, and those over 0.1 eV had the right sign in 96% of pairs. Ten phonon energies were 37% too low, largely as they leave out the ions beyond the cell.", "light": "Missed. All 16 energies were too low, by 0.45 eV on average (17%; DD-r²SCAN's missed by 12% and HISS's by 11%) and by up to 1.3 in ZnO, though changes over 0.2 eV within a host all had the right sign. Ten widths in GaN were within 11% on average, but their order was unreliable.", "cross_sections": "Missed badly. 30 of 44 got a value. The 16 that release under three times their relaxation energy were off by a median factor of 10, and by up to 10⁵. The other 14 were off by a median factor of about 6,000, and by up to 10¹⁰ or more, nearly all too low, as were all 7 at attractive centres.", "barriers": "Missed. The cross-sections' own had a value for only 11, which missed by 0.02 eV on average, or as much as their size. Of the 16 classical barriers on the curves, 8 were under 0.1 eV, and the rest were 0.12 to 2.3 eV. So a high barrier or a small cross-section here doesn't show that the real capture is slow."}, "known_error": "A random sample, of 69 levels of 25 defects, was repeated in HSE06 in a cell about twice as large, at one k-point. In gaps over 2 eV the levels moved by 0.3% of the gap on average, the relaxation energies by 1.5% of their mean and the barriers by 5% of theirs. In narrower gaps those were 1.3%, 7% and 27%, the last mostly in a few cases. Cross-sections typically moved under twofold, but at worst by over 10⁵ (in Ge). By the later, fuller set of those repeats, about one in nine distances between the minima, and one in seven Huang–Rhys factors, moved by 10% or more. Searching 26 crossings in all coordinates changed their barriers by about 20% of their mean, and lowered 5 by over 0.1 eV. In a small cell, VASP's HSE06 repeated 172 sums of the two relaxation energies to 0.3% of their mean in the wider gaps, and to 0.5% in the narrower. In one more it ended in another electronic state, and was 55% higher. A barrier that rests on an extended curve is rough. Searching 61 defects again, with three times the random moves, found a lower state at 7 of their 183 stable charges (4%).", "definitions": "Q is the mass-weighted distance along the straight line from the higher charge's minimum (x = 0) to the lower's (x = 1). A charge's relaxation energy is its energy at the other's structure above its own minimum. Its phonon energy is from the cell's curvature along Q about that minimum, and its Huang–Rhys factor counts the phonons in its relaxation. A barrier on the curves is the least classical energy at which the two states meet, with the carrier at its band's edge. Tunnelling or a crossing off the line can make a real activation energy far lower, and a repulsive centre's field adds to it. Marcus's is (released − λ)²/4λ, for the mean relaxation energy λ, where the two are within twofold. A capture is inverted if it releases more than the final charge's relaxation energy. Light's energies are vertical ones, between the level and that band's edge. They're given where they lie in the gap and both charges keep the carrier on the defect, and don't show that it glows. A width is at half height, for a Gaussian. It takes one vibration along the line for all those in the cell, and so is narrower than they would give wherever soft and stiff ones both take part. A cross-section is for direct capture by many phonons alone, into one final structure, and is the coefficient over √(3kT/m), with the density-of-states mass. It leaves out capture through excited or hydrogen-like states, other vibrations, Auger capture and light, so a real one can be far larger. The carrier is taken to be in its band, though many oxides trap holes by themselves. A host's atom between the sites, with an empty site beside it, has sometimes just swung aside by about 1 Å, with its bonds whole. A small v is a vacancy.", "notes_with_values_in_HSE06_unless_they_name_another_method": ["Some of these results are doubtful; see the notes after them."], "band_gap_eV": {"HSE06": 7.82, "DD-r²SCAN": 10.58, "HISS": 8.97, "r²SCAN": 6.61}, "level_above_valence_band_eV": {"HSE06": 7.28, "DD-r²SCAN": 8.93, "HISS": 8.02, "r²SCAN": 6.21}, "distance_between_the_minima_u½Å": {"HSE06": 3.72, "DD-r²SCAN": 3.83, "HISS": 3.95, "r²SCAN": 3.71}, "longest_move_of_an_atom_Å": {"HSE06": 1.46, "DD-r²SCAN": 1.49, "HISS": 1.48, "r²SCAN": 1.42}, "part_of_each_relaxation_energy_from_ions_beyond_the_cell_eV": 0.33, "states": [{"charge": 0, "net_spin_μB": 0, "structure_in_HSE06": "One Al lies on a 4-fold site of Si, with 4 O at 1.69 to 1.89 Å. One H lies between the sites, with 1 O at 0.97 Å. Those two atoms are 2.40 Å apart.", "relaxation_energy_eV": {"HSE06": 5.77, "DD-r²SCAN": 6.36, "HISS": 6.27, "r²SCAN": 5.3}, "phonon_energy_meV": {"HSE06": 105, "DD-r²SCAN": 106, "HISS": 103, "r²SCAN": 103}, "Huang_Rhys_factor": {"HSE06": 55.0, "DD-r²SCAN": 60.0, "HISS": 61.0, "r²SCAN": 51.0}}, {"charge": -1, "net_spin_μB": 1, "structure_in_HSE06": "One Al lies on a 4-fold site of Si, with 4 O at 1.73 to 1.74 Å. One H lies between the sites, with 6 O at 2.25 to 2.48 Å, 1 Al at 2.45 Å and 1 Si at 2.53 Å. Those two atoms are 2.45 Å apart.", "relaxation_is_a_rough_one_from_an_extended_curve_in": "HSE06, DD-r²SCAN, HISS and r²SCAN", "relaxation_energy_eV": {"HSE06": 3.27, "DD-r²SCAN": 4.02, "HISS": 3.94, "r²SCAN": 2.98}, "phonon_energy_meV": {"HSE06": 36, "DD-r²SCAN": 36, "HISS": 36, "r²SCAN": 36}, "Huang_Rhys_factor": {"HSE06": 83.0, "DD-r²SCAN": 100.0, "HISS": 100.0, "r²SCAN": 76.0}}], "electron_capture": {"reaction": "Al_Si–H_i(0) + e⁻ → Al_Si–H_i(-1)", "centre": "neutral", "energy_released_eV": {"HSE06": 0.54, "DD-r²SCAN": 1.65, "HISS": 0.96, "r²SCAN": 0.4}, "barrier_rests_on_an_extended_curve_in": "HSE06, DD-r²SCAN, HISS and r²SCAN", "Marcus's_barrier_eV": {"HSE06": 0.87, "DD-r²SCAN": 0.6, "HISS": 0.84, "r²SCAN": 0.84}, "absorbed_light_that_frees_the_carrier_eV": {"HSE06": 6.31, "DD-r²SCAN": 8.01, "HISS": 7.23, "r²SCAN": 5.7}, "direct_multiphonon_cross_section_at_300_K_cm²": {"HSE06": "under 1e-24", "DD-r²SCAN": 1.6e-22, "HISS": "under 1e-24", "r²SCAN": "under 1e-24"}, "in_HSE06": {"coupling_eV_per_u½Å": 0.026, "coupling_taken_at": "Al_Si–H_i(-1)", "Sommerfeld_factor_at_300_K": 1.0}}, "hole_capture": {"reaction": "Al_Si–H_i(-1) + h⁺ → Al_Si–H_i(0)", "centre": "attractive", "energy_released_eV": {"HSE06": 7.28, "DD-r²SCAN": 8.93, "HISS": 8.02, "r²SCAN": 6.21}, "barrier_on_the_curves_eV": {"HSE06": "not found, as the level stops moving", "DD-r²SCAN": "not found, as the level stops moving", "HISS": "not found, as the level stops moving", "r²SCAN": "not found, as the level stops moving"}, "Marcus's_barrier_eV": {"HSE06": 0.42, "DD-r²SCAN": 0.67, "HISS": 0.42, "r²SCAN": 0.26}, "emitted_light_eV": {"HSE06": 1.51, "DD-r²SCAN": 2.57, "HISS": 1.75, "r²SCAN": 0.91}, "no_cross_section": "The curves give none."}, "agreement_between_methods": {"the_level_lies": {"in the gap's upper half": "HSE06, DD-r²SCAN, HISS and r²SCAN"}, "the_electron's_capture_is": {"not inverted": "HSE06, DD-r²SCAN, HISS and r²SCAN"}, "the_hole's_capture_is": {"inverted": "HSE06, DD-r²SCAN, HISS and r²SCAN"}, "range_of_λ_among_the_hybrids_as_percent_of_its_mean": 14}, "atoms_in_HSE06": {"orbital_that_takes_the_carrier": "By Löwdin's projections at x = 0.5 and one k-point, which can make like atoms differ, it has 61% on H1 (mostly s) and 19% on O1 (mostly p), and 0% on the half of the atoms that is furthest from the defect.", "bonds_and_near_distances_that_change_most_Å_from_0_to_-1": ["O1–H1 0.975 → 2.245", "O1–Al1 1.891 → 1.732", "Si1–O1 1.681 → 1.567", "Si1–O5 1.588 → 1.629", "O2–Al1 1.691 → 1.726", "O4–Al1 1.704 → 1.737"], "columns": "atom | place at x = 0, in Å from the defect's middle | move to x = 1, in Å | moments at x = 0 and 1, in μB | Bader charges likewise", "nearest_atoms": ["Al1 | 0.50 0.96 0.52 | 0.02 -0.01 -0.09 | 0.00 0.04 | 2.59 2.59", "H1 | -0.50 -0.96 -0.52 | -1.08 0.97 0.10 | 0.00 0.63 | 0.66 0.01", "O1 | 0.34 -0.49 -0.68 | 0.27 0.26 -0.16 | 0.00 0.04 | -1.52 -1.68", "O2 | -0.06 2.31 -0.32 | -0.06 0.09 0.08 | 0.00 0.01 | -1.68 -1.68", "O4 | -0.54 0.34 1.72 | 0.04 0.05 0.00 | 0.00 0.03 | -1.68 -1.68", "Si1 | 1.48 -1.51 -1.39 | 0.02 0.12 -0.01 | 0.00 0.01 | 3.34 3.34", "O5 | 2.32 -0.71 -2.48 | 0.15 -0.15 -0.13 | 0.00 0.00 | -1.67 -1.68"]}, "curves_in_HSE06": {"columns": "x | Q in u½Å | the cell's energy in eV above its own minimum, of Al_Si–H_i(0) | of Al_Si–H_i(-1). Brackets mark a point that the curve leaves out, as one charge's electrons are changing their state there or before it, and a dash one that wasn't obtained.", "points": ["-0.44 | -1.62 | 2.200 | (3.287)", "-0.27 | -0.99 | 1.291 | (2.388)", "-0.16 | -0.61 | 0.577 | (1.674)", "-0.08 | -0.31 | 0.158 | (1.251)", "0.00 | 0.00 | 0.000 | (1.078)", "0.10 | 0.37 | 0.206 | (1.217)", "0.20 | 0.74 | 0.742 | (1.405)", "0.30 | 1.12 | 1.462 | 1.259", "0.40 | 1.49 | 2.242 | 0.939", "0.50 | 1.86 | 2.996 | 0.631", "0.60 | 2.23 | 3.675 | 0.387", "0.70 | 2.60 | 4.259 | 0.209", "0.80 | 2.98 | 4.742 | 0.090", "0.90 | 3.35 | 5.131 | 0.022", "1.00 | 3.72 | 5.433 | 0.000", "1.21 | 4.48 | 5.811 | 0.090", "1.41 | 5.25 | 5.917 | 0.360", "1.62 | 6.02 | 5.866 | 0.826", "1.82 | 6.78 | (5.856) | 1.480"]}, "host_crystal": {"primitive_cell_Å": ["4.9192 0.0000 0.0000", "-2.4596 4.2602 0.0000", "0.0000 0.0000 5.4160"], "supercell_matrix": [[-2, 1, 0], [-2, -3, 0], [2, 1, 2]], "nearest_image_Å": 13, "means_over_directions_in_r²SCAN": {"optical_permittivity": 2.4, "static_permittivity": 4.5, "mean_longitudinal_optical_phonon_meV": 124}, "masses_of_one_band_and_valley_in_HSE06": {"electron": {"density_of_states": 0.49, "harmonic_mean": 0.49}, "hole": {"density_of_states": 4.2, "harmonic_mean": 3.0}}}, "notes_on_the_results": {"notes_with_values_in_HSE06_unless_they_name_another_method": ["Al_Si–H_i(-1) is never the lowest charge (a negative U), by at least 0.73 eV: 0 and -2 are equal at 6.56 eV from the valence band's edge.", "When the lowest Al_Si–H_i(0) was given an electron, a carrier stayed spread over the cell as it relaxed.", "In HSE06, DD-r²SCAN, HISS and r²SCAN the level stops moving along the line before it reaches the valence band. An excited state, which an extended curve may follow, or other motions could still take it there, so this doesn't show that holes are captured slowly.", "In HSE06, DD-r²SCAN, HISS and r²SCAN an atom moves by over 0.6 Å, so one straight vibration describes the change only roughly.", "In DD-r²SCAN the curves leave out one or more points at or between the minima, from where the energy or slope breaks from their trend, so barriers beyond that are less sure.", "In HISS the carrier changes its orbital on the defect between the minima. The curves keep to one orbital, so barriers beyond that change are less sure.", "A level that involves a strongly relaxed state can depend on the cell. "]}, "run_times": ["HSE06 relaxation and search for lower electronic states in our DFT code, 4 runs (145 atoms): 17 to 21 s each on one H100.", "HSE06 in our DFT code: both charges' relaxations, the points of both curves, and the searches for lower electronic states (145 atoms): 158 s on one H100.", "HSE06 relaxation of the perfect supercell, and band edges in the primitive cell, in our DFT code (144 atoms): 15 s on one H200.", "HSE06 electron–phonon couplings with the band edges in our DFT code (145 atoms): 88 s on one H100.", "DD-r²SCAN in our DFT code: both charges' relaxations, the points of both curves, and the searches for lower electronic states (145 atoms): 221 s on one H100.", "DD-r²SCAN relaxation of the perfect supercell, and band edges in the primitive cell, in our DFT code (144 atoms): 14 s on one H200.", "HISS in our DFT code: both charges' relaxations, the points of both curves, and the searches for lower electronic states (145 atoms): 220 s on one H100.", "HISS relaxation of the perfect supercell, and band edges in the primitive cell, in our DFT code (144 atoms): 24 s on one H200.", "r²SCAN in our DFT code: both charges' relaxations, the points of both curves, and the searches for lower electronic states (145 atoms): 690 s on 32 vCPUs (Intel Xeon).", "r²SCAN relaxation of the perfect supercell, and band edges in the primitive cell, in our DFT code (144 atoms): 10 s on 32 vCPUs (AMD EPYC)."]}